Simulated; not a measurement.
{"material": "amorphous Ga₁O₁.₂₉N₀.₁₄ on 4H-SiC", "family": "amorphous insulators on GaN and silicon carbide", "design": {"channel": "4H-SiC", "host": "Ga", "guest": null, "share": 0.3, "nitrogen": 0.1}, "what": "one periodic stack of amorphous Ga₁O₁.₂₉N₀.₁₄ and 4H-SiC(0001), with two interfaces", "formula": "Ga48C120H24N8O72Si120", "method": "Quenched from the melt with the learned potential PET-MAD, and partly relaxed in r²SCAN with the channel's inner planes held. The barriers use this stack's line-up, HSE06 edges for the channel, and dielectric-dependent PBE0 edges for the vibrating glass. The channel is two mirrored halves, whose backs are capped with hydrogen and face each other across a gap.", "check_against_measurements": {"summary": "Barriers for holes were compared with 18 photoemission values from three groups, mostly of simple oxides on GaN. A change of insulator within one group's values was 0.63 eV off, against 1.03 eV for predicting no change, but among the metal oxides alone it was hardly better than predicting no change. Barriers for electrons failed the same check (1.6 eV off, no better than no change), and oxynitrides, the interface's own dipole and the other properties are unchecked.", "properties": {"barrier for holes": {"bar": "missed, with an error in a change of 0.63 eV, where 0.5 was allowed and predicting no change gives 1.03", "least_change_taken_as_resolved": "0.65 eV"}}, "failed": {"barrier for electrons": "an error in a change of 1.63 eV, against a bar of 0.50 and 1.60 for predicting no change"}}, "known_limit": "Against 12 measured cases on GaN and SiC, ten of this method's conduction edges were within about 0.8 eV, as often high as low. MgO's was about 3 eV too low, and that of an oxide of Al and Ti 1.5 eV too high. So a change in the barrier for electrons between insulators was no better than predicting none.", "caveats": ["By our own rule, a cell is partly crystallised if its cations' strongest Bragg peak is over half a perfect crystal's. Glassy ones have 0.15 to 0.4 of it, and some lie between.", "The hybrid's gaps of these glasses can miss those of real films by about 2 eV either way. Silica's is 9.9 eV against a measured 8.9 (Afanas'ev and Stesmans, 2000), and MgO's barriers on GaN are 2.3 eV for holes and 0.1 for electrons, against a measured 1.2 and 2.8 (Supardan and colleagues, 2019)."], "quench_ps": 14.4, "partly_crystallised": false, "strongest_bragg_peak_of_the_cations": 0.311, "barriers_ev": {"electrons": -1.343, "holes": 2.498}, "r2scan_gap_at_one_k_point_ev": 1.646, "largest_force_left_ev_angstrom": 0.075, "structure_from_learned_potential": {"lattice_angstrom": [[9.228, 5.328, 0.0], [-9.228, 5.328, 0.0], [0.0, 0.0, 45.317]], "sites_fractional": [["Si", 0.9986, 0.5037, 0.604], ["Si", 0.1666, 0.8365, 0.6045], ["Si", 0.0002, 0.0059, 0.6061], ["Si", 0.1671, 0.3392, 0.6061], ["Si", 0.3347, 0.6712, 0.6051], ["Si", 0.3312, 0.169, 0.6043], ["Si", 0.5015, 0.5055, 0.6056], ["Si", 0.6687, 0.8379, 0.605], ["Si", 0.4993, 0.003, 0.6037], ["Si", 0.6655, 0.3341, 0.605], ["Si", 0.8323, 0.6691, 0.6047], ["Si", 0.8347, 0.169, 0.6056], ["C", 0.1669, 0.67, 0.5909], ["C", 0.3321, 0.002, 0.5905], ["C", 0.1656, 0.171, 0.5912], ["C", 0.334, 0.5038, 0.5914], ["C", 0.5012, 0.8365, 0.591], ["C", 0.4991, 0.3366, 0.5915], ["C", 0.6676, 0.6707, 0.5911], ["C", 0.8339, 0.0024, 0.5911], ["C", 0.6671, 0.168, 0.5907], ["C", 0.832, 0.5028, 0.5907], ["C", 1.0, 0.8373, 0.5916], ["C", 0.9999, 0.3372, 0.5912], ["Si", 0.1667, 0.6671, 0.5492], ["Si", 0.3329, 0.0001, 0.549], ["Si", 0.1662, 0.1676, 0.5496], ["Si", 0.3332, 0.5003, 0.5497], ["Si", 0.5005, 0.8337, 0.5493], ["Si", 0.4998, 0.3341, 0.5496], ["Si", 0.6668, 0.6674, 0.5494], ["Si", 0.8335, 0.0005, 0.5495], ["Si", 0.667, 0.1669, 0.5493], ["Si", 0.833, 0.5003, 0.5492], ["Si", 0.9999, 0.8342, 0.5496], ["Si", 1.0, 0.3338, 0.5495], ["C", 0.1667, 0.5, 0.5354], ["C", 0.3333, 0.8333, 0.5354], ["C", 0.1667, 1.0, 0.5354], ["C", 0.3333, 0.3333, 0.5354], ["C", 0.5, 0.6667, 0.5354], ["C", 0.5, 0.1667, 0.5354], ["C", 0.6667, 0.5, 0.5354], ["C", 0.8333, 0.8333, 0.5354], ["C", 0.6667, 1.0, 0.5354], ["C", 0.8333, 0.3333, 0.5354], ["C", 0.0, 0.6667, 0.5354], ["C", 0.0, 0.1667, 0.5354], ["Si", 0.1667, 0.5, 0.4936], ["Si", 0.3333, 0.8333, 0.4936], ["Si", 0.1667, 1.0, 0.4936], ["Si", 0.3333, 0.3333, 0.4936], ["Si", 0.5, 0.6667, 0.4936], ["Si", 0.5, 0.1667, 0.4936], ["Si", 0.6667, 0.5, 0.4936], ["Si", 0.8333, 0.8333, 0.4936], ["Si", 0.6667, 1.0, 0.4936], ["Si", 0.8333, 0.3333, 0.4936], ["Si", 0.0, 0.6667, 0.4936], ["Si", 0.0, 0.1667, 0.4936], ["C", 0.1667, 0.6667, 0.4797], ["C", 0.3333, 0.0, 0.4797], ["C", 0.1667, 0.1667, 0.4797], ["C", 0.3333, 0.5, 0.4797], ["C", 0.5, 0.8333, 0.4797], ["C", 0.5, 0.3333, 0.4797], ["C", 0.6667, 0.6667, 0.4797], ["C", 0.8333, 0.0, 0.4797], ["C", 0.6667, 0.1667, 0.4797], ["C", 0.8333, 0.5, 0.4797], ["C", 0.0, 0.8333, 0.4797], ["C", 0.0, 0.3333, 0.4797], ["Si", 0.1667, 0.6667, 0.438], ["Si", 0.3333, 0.0, 0.438], ["Si", 0.1667, 0.1667, 0.438], ["Si", 0.3333, 0.5, 0.438], ["Si", 0.5, 0.8333, 0.438], ["Si", 0.5, 0.3333, 0.438], ["Si", 0.6667, 0.6667, 0.438], ["Si", 0.8333, 0.0, 0.438], ["Si", 0.6667, 0.1667, 0.438], ["Si", 0.8333, 0.5, 0.438], ["Si", 0.0, 0.8333, 0.438], ["Si", 0.0, 0.3333, 0.438], ["C", 1.0, 0.5, 0.4243], ["C", 0.1667, 0.8333, 0.4243], ["C", 0.0, 0.0, 0.4243], ["C", 0.1667, 0.3333, 0.4243], ["C", 0.3333, 0.6667, 0.4243], ["C", 0.3333, 0.1667, 0.4243], ["C", 0.5, 0.5, 0.4243], ["C", 0.6667, 0.8333, 0.4243], ["C", 0.5, 1.0, 0.4243], ["C", 0.6667, 0.3333, 0.4243], ["C", 0.8333, 0.6667, 0.4243], ["C", 0.8333, 0.1667, 0.4243], ["Si", 1.0, 0.5, 0.3825], ["Si", 0.1667, 0.8333, 0.3825], ["Si", 0.0, 0.0, 0.3825], ["Si", 0.1667, 0.3333, 0.3825], ["Si", 0.3333, 0.6667, 0.3825], ["Si", 0.3333, 0.1667, 0.3825], ["Si", 0.5, 0.5, 0.3825], ["Si", 0.6667, 0.8333, 0.3825], ["Si", 0.5, 1.0, 0.3825], ["Si", 0.6667, 0.3333, 0.3825], ["Si", 0.8333, 0.6667, 0.3825], ["Si", 0.8333, 0.1667, 0.3825], ["C", 0.1667, 0.6667, 0.3686], ["C", 0.3333, 0.0, 0.3686], ["C", 0.1667, 0.1667, 0.3686], ["C", 0.3333, 0.5, 0.3686], ["C", 0.5, 0.8333, 0.3686], ["C", 0.5, 0.3333, 0.3686], ["C", 0.6667, 0.6667, 0.3686], ["C", 0.8333, 0.0, 0.3686], ["C", 0.6667, 0.1667, 0.3686], ["C", 0.8333, 0.5, 0.3686], ["C", 0.0, 0.8333, 0.3686], ["C", 0.0, 0.3333, 0.3686], ["H", 0.1667, 0.6667, 0.345], ["H", 0.3333, 0.0, 0.345], ["H", 0.1667, 0.1667, 0.345], ["H", 0.3333, 0.5, 0.345], ["H", 0.5, 0.8333, 0.345], ["H", 0.5, 0.3333, 0.345], ["H", 0.6667, 0.6667, 0.345], ["H", 0.8333, 0.0, 0.345], ["H", 0.6667, 0.1667, 0.345], ["H", 0.8333, 0.5, 0.345], ["H", 0.0, 0.8333, 0.345], ["H", 0.0, 0.3333, 0.345], ["Si", 0.9959, 0.497, 0.9998], ["Si", 0.1667, 0.8355, 0.0003], ["Si", 0.9968, 0.9995, 0.001], ["Si", 0.1657, 0.3339, 0.9991], ["Si", 0.3314, 0.6666, 0.9995], ["Si", 0.3291, 0.1676, 0.0005], ["Si", 0.4972, 0.5007, 0.0012], ["Si", 0.6643, 0.8329, 0.9998], ["Si", 0.4996, 0.0023, 0.999], ["Si", 0.6621, 0.3324, 0.0001], ["Si", 0.8352, 0.6673, 0.0002], ["Si", 0.8312, 0.1704, 0.9978], ["C", 0.1644, 0.6655, 0.0133], ["C", 0.333, 0.0022, 0.0134], ["C", 0.164, 0.167, 0.0144], ["C", 0.3317, 0.5007, 0.0141], ["C", 0.4988, 0.8338, 0.0132], ["C", 0.4964, 0.3338, 0.0141], ["C", 0.667, 0.6672, 0.0134], ["C", 0.8284, 0.0008, 0.0131], ["C", 0.6656, 0.1674, 0.0138], ["C", 0.8315, 0.4999, 0.014], ["C", 0.9987, 0.8329, 0.0147], ["C", 0.9988, 0.3333, 0.0132], ["Si", 0.1661, 0.6661, 0.0552], ["Si", 0.3335, 0.0006, 0.0553], ["Si", 0.1664, 0.1669, 0.0556], ["Si", 0.3326, 0.4999, 0.0555], ["Si", 0.5001, 0.8337, 0.0552], ["Si", 0.4993, 0.3332, 0.0557], ["Si", 0.6672, 0.667, 0.0556], ["Si", 0.8319, 0.0005, 0.0551], ["Si", 0.6668, 0.1665, 0.0551], ["Si", 0.8333, 0.5002, 0.0555], ["Si", 0.9998, 0.833, 0.0558], ["Si", 0.9996, 0.3331, 0.055], ["C", 0.1667, 0.5, 0.0693], ["C", 0.3333, 0.8333, 0.0693], ["C", 0.1667, 1.0, 0.0693], ["C", 0.3333, 0.3333, 0.0693], ["C", 0.5, 0.6667, 0.0693], ["C", 0.5, 0.1667, 0.0693], ["C", 0.6667, 0.5, 0.0693], ["C", 0.8333, 0.8333, 0.0693], ["C", 0.6667, 1.0, 0.0693], ["C", 0.8333, 0.3333, 0.0693], ["C", 0.0, 0.6667, 0.0693], ["C", 0.0, 0.1667, 0.0693], ["Si", 0.1667, 0.5, 0.1111], ["Si", 0.3333, 0.8333, 0.1111], ["Si", 0.1667, 1.0, 0.1111], ["Si", 0.3333, 0.3333, 0.1111], ["Si", 0.5, 0.6667, 0.1111], ["Si", 0.5, 0.1667, 0.1111], ["Si", 0.6667, 0.5, 0.1111], ["Si", 0.8333, 0.8333, 0.1111], ["Si", 0.6667, 1.0, 0.1111], ["Si", 0.8333, 0.3333, 0.1111], ["Si", 0.0, 0.6667, 0.1111], ["Si", 0.0, 0.1667, 0.1111], ["C", 0.1667, 0.6667, 0.125], ["C", 0.3333, 0.0, 0.125], ["C", 0.1667, 0.1667, 0.125], ["C", 0.3333, 0.5, 0.125], ["C", 0.5, 0.8333, 0.125], ["C", 0.5, 0.3333, 0.125], ["C", 0.6667, 0.6667, 0.125], ["C", 0.8333, 0.0, 0.125], ["C", 0.6667, 0.1667, 0.125], ["C", 0.8333, 0.5, 0.125], ["C", 0.0, 0.8333, 0.125], ["C", 0.0, 0.3333, 0.125], ["Si", 0.1667, 0.6667, 0.1667], ["Si", 0.3333, 0.0, 0.1667], ["Si", 0.1667, 0.1667, 0.1667], ["Si", 0.3333, 0.5, 0.1667], ["Si", 0.5, 0.8333, 0.1667], ["Si", 0.5, 0.3333, 0.1667], ["Si", 0.6667, 0.6667, 0.1667], ["Si", 0.8333, 0.0, 0.1667], ["Si", 0.6667, 0.1667, 0.1667], ["Si", 0.8333, 0.5, 0.1667], ["Si", 0.0, 0.8333, 0.1667], ["Si", 0.0, 0.3333, 0.1667], ["C", 1.0, 0.5, 0.1805], ["C", 0.1667, 0.8333, 0.1805], ["C", 0.0, 0.0, 0.1805], ["C", 0.1667, 0.3333, 0.1805], ["C", 0.3333, 0.6667, 0.1805], ["C", 0.3333, 0.1667, 0.1805], ["C", 0.5, 0.5, 0.1805], ["C", 0.6667, 0.8333, 0.1805], ["C", 0.5, 1.0, 0.1805], ["C", 0.6667, 0.3333, 0.1805], ["C", 0.8333, 0.6667, 0.1805], ["C", 0.8333, 0.1667, 0.1805], ["Si", 1.0, 0.5, 0.2222], ["Si", 0.1667, 0.8333, 0.2222], ["Si", 0.0, 0.0, 0.2222], ["Si", 0.1667, 0.3333, 0.2222], ["Si", 0.3333, 0.6667, 0.2222], ["Si", 0.3333, 0.1667, 0.2222], ["Si", 0.5, 0.5, 0.2222], ["Si", 0.6667, 0.8333, 0.2222], ["Si", 0.5, 1.0, 0.2222], ["Si", 0.6667, 0.3333, 0.2222], ["Si", 0.8333, 0.6667, 0.2222], ["Si", 0.8333, 0.1667, 0.2222], ["C", 0.1667, 0.6667, 0.2362], ["C", 0.3333, 0.0, 0.2362], ["C", 0.1667, 0.1667, 0.2362], ["C", 0.3333, 0.5, 0.2362], ["C", 0.5, 0.8333, 0.2362], ["C", 0.5, 0.3333, 0.2362], ["C", 0.6667, 0.6667, 0.2362], ["C", 0.8333, 0.0, 0.2362], ["C", 0.6667, 0.1667, 0.2362], ["C", 0.8333, 0.5, 0.2362], ["C", 0.0, 0.8333, 0.2362], ["C", 0.0, 0.3333, 0.2362], ["H", 0.1667, 0.6667, 0.2598], ["H", 0.3333, 0.0, 0.2598], ["H", 0.1667, 0.1667, 0.2598], ["H", 0.3333, 0.5, 0.2598], ["H", 0.5, 0.8333, 0.2598], ["H", 0.5, 0.3333, 0.2598], ["H", 0.6667, 0.6667, 0.2598], ["H", 0.8333, 0.0, 0.2598], ["H", 0.6667, 0.1667, 0.2598], ["H", 0.8333, 0.5, 0.2598], ["H", 0.0, 0.8333, 0.2598], ["H", 0.0, 0.3333, 0.2598], ["O", 0.1363, 0.1304, 0.9075], ["Ga", 0.2566, 0.8183, 0.8918], ["O", 0.5083, 0.1759, 0.6881], ["Ga", 0.0796, 0.1939, 0.7982], ["Ga", 0.4837, 0.6583, 0.9448], ["Ga", 0.2166, 0.0082, 0.7843], ["Ga", 0.6788, 0.0637, 0.7662], ["O", 0.6613, 0.8041, 0.7976], ["O", 0.7832, 0.6522, 0.8124], ["O", 0.2003, 0.0361, 0.6883], ["Ga", 0.6692, 0.5277, 0.7839], ["O", 0.2562, 0.5344, 0.806], ["O", 0.8303, 0.882, 0.8505], ["O", 0.2109, 0.6489, 0.7499], ["O", 0.988, 0.4804, 0.807], ["Ga", 0.8227, 0.2847, 0.7271], ["Ga", 0.9994, 0.3488, 0.6637], ["Ga", 0.1414, 0.1599, 0.9467], ["N", 0.7166, 0.1196, 0.8048], ["O", 0.3264, 0.1834, 0.9634], ["Ga", 0.3325, 0.3498, 0.7645], ["N", 0.9937, 0.9994, 0.9641], ["O", 0.0867, 0.6848, 0.9098], ["Ga", 0.2955, 0.1544, 0.8842], ["O", 0.6355, 0.1869, 0.7408], ["O", 0.1447, 0.4955, 0.69], ["O", 0.4727, 0.3293, 0.9071], ["O", 0.8313, 0.1872, 0.9619], ["O", 0.6392, 0.3536, 0.8002], ["O", 0.9852, 0.6713, 0.6999], ["Ga", 0.3564, 0.8251, 0.7614], ["O", 0.6717, 0.841, 0.642], ["O", 0.3301, 0.3463, 0.6874], ["Ga", 0.0909, 0.3036, 0.8666], ["Ga", 0.0237, 0.1559, 0.7342], ["O", 0.8098, 0.4383, 0.9085], ["O", 0.166, 0.8301, 0.9645], ["O", 0.9203, 0.0115, 0.7944], ["O", 0.0991, 0.0403, 0.7492], ["O", 0.5342, 0.9106, 0.7441], ["Ga", 0.1589, 0.5839, 0.833], ["Ga", 0.8184, 0.685, 0.715], ["Ga", 0.4604, 0.2291, 0.8179], ["O", 0.4146, 0.8081, 0.7988], ["Ga", 0.0191, 0.6719, 0.9474], ["N", 0.6515, 0.3328, 0.963], ["O", 0.6628, 0.3254, 0.6403], ["O", 0.6621, 0.8114, 0.9621], ["Ga", 0.6353, 0.3437, 0.8823], ["Ga", 0.439, 0.9262, 0.8308], ["Ga", 0.4567, 0.4894, 0.8771], ["O", 0.486, 0.511, 0.782], ["O", 0.7993, 0.8156, 0.6903], ["O", 0.3424, 0.6805, 0.6411], ["O", 0.1633, 0.8335, 0.6417], ["Ga", 0.7519, 0.9713, 0.8218], ["N", 0.166, 0.3452, 0.6442], ["N", 0.8388, 0.1704, 0.6436], ["O", 0.4255, 0.8281, 0.9074], ["Ga", 0.4833, 0.0122, 0.9251], ["Ga", 0.3168, 0.5053, 0.669], ["O", 0.6371, 0.5136, 0.8667], ["O", 0.6524, 0.5277, 0.6977], ["Ga", 0.6408, 0.6644, 0.6685], ["O", 0.2947, 0.9592, 0.7521], ["O", 0.2781, 0.3332, 0.8689], ["O", 0.8515, 0.6803, 0.9627], ["Ga", 0.8019, 0.3157, 0.8149], ["O", 0.7695, 0.3105, 0.8567], ["Ga", 0.529, 0.7857, 0.8787], ["Ga", 0.965, 0.9917, 0.8831], ["Ga", 0.7867, 0.3104, 0.9415], ["Ga", 0.3299, 0.0073, 0.6645], ["O", 0.0609, 0.8547, 0.8015], ["O", 0.1298, 0.004, 0.861], ["O", 0.4645, 0.2185, 0.8581], ["O", 0.496, 0.5026, 0.9638], ["O", 0.3767, 0.0353, 0.8098], ["O", 0.5133, 0.639, 0.9058], ["Ga", 0.8382, 0.0057, 0.6684], ["Ga", 0.8624, 0.819, 0.7889], ["O", 0.4792, 0.6704, 0.6859], ["Ga", 0.499, 0.34, 0.9469], ["O", 0.3651, 0.8878, 0.6916], ["O", 0.4694, 0.6394, 0.8496], ["O", 0.3143, 0.1502, 0.6402], ["O", 0.4999, 0.9985, 0.9636], ["Ga", 0.0857, 0.5825, 0.717], ["O", 0.9194, 0.1514, 0.8844], ["O", 0.9784, 0.4946, 0.963], ["O", 0.5094, 0.5226, 0.6415], ["O", 0.9464, 0.6728, 0.8588], ["O", 0.6537, 0.1625, 0.9089], ["O", 0.835, 0.6695, 0.6413], ["O", 0.6518, 0.0089, 0.6852], ["O", 0.3389, 0.6634, 0.9636], ["Ga", 0.7393, 0.1345, 0.8746], ["O", 0.0915, 0.4824, 0.8691], ["O", 0.0218, 0.2479, 0.8298], ["O", 0.9563, 0.4504, 0.7451], ["N", 0.607, 0.956, 0.8551], ["O", 0.9999, 0.0184, 0.6424], ["O", 0.8468, 0.833, 0.9059], ["O", 0.1719, 0.3298, 0.9633], ["Ga", 0.1015, 0.8404, 0.8409], ["O", 0.4871, 0.9996, 0.6403], ["Ga", 0.5302, 0.0319, 0.7134], ["Ga", 0.9949, 0.6742, 0.6589], ["Ga", 0.4674, 0.6604, 0.8065], ["Ga", 0.4938, 0.3422, 0.699], ["O", 0.3999, 0.2656, 0.7374], ["Ga", 0.9614, 0.5394, 0.8834], ["Ga", 0.4809, 0.8313, 0.668], ["O", 0.8393, 0.3276, 0.6884], ["O", 0.2825, 0.2071, 0.7974], ["Ga", 0.8462, 0.847, 0.9449], ["O", 0.7987, 0.6768, 0.7561], ["O", 0.8437, 0.1296, 0.7414], ["O", 0.0079, 0.1486, 0.6929], ["Ga", 0.6845, 0.1925, 0.6627], ["Ga", 0.1723, 0.1819, 0.6661], ["N", 0.2465, 0.7855, 0.8494], ["Ga", 0.1058, 0.4758, 0.7742], ["Ga", 0.2548, 0.0719, 0.726], ["O", 0.9985, 0.5138, 0.6408], ["N", 0.1386, 0.3154, 0.7625], ["Ga", 0.7798, 0.6877, 0.8525], ["O", 0.3302, 0.0102, 0.9043]]}, "structure_after_r2scan": {"lattice_angstrom": [[9.228, 5.328, 0.0], [-9.228, 5.328, 0.0], [0.0, 0.0, 45.317]], "sites_fractional": [["Si", 0.0001, 0.5014, 0.6039], ["Si", 0.1677, 0.8337, 0.6044], ["Si", 0.0015, 0.0027, 0.6058], ["Si", 0.1693, 0.3363, 0.6058], ["Si", 0.3359, 0.6685, 0.6048], ["Si", 0.3327, 0.166, 0.6043], ["Si", 0.5029, 0.5029, 0.6053], ["Si", 0.6696, 0.8351, 0.6048], ["Si", 0.5005, 0.0003, 0.6035], ["Si", 0.6668, 0.3316, 0.6051], ["Si", 0.8335, 0.6666, 0.6047], ["Si", 0.8364, 0.1664, 0.6053], ["C", 0.1682, 0.6677, 0.591], ["C", 0.3335, 0.9997, 0.5906], ["C", 0.1672, 0.1682, 0.5912], ["C", 0.3354, 0.5016, 0.5913], ["C", 0.5024, 0.8343, 0.5909], ["C", 0.5004, 0.3342, 0.5916], ["C", 0.6689, 0.6684, 0.5912], ["C", 0.8352, 0.0, 0.5911], ["C", 0.6685, 0.166, 0.5908], ["C", 0.8332, 0.5004, 0.5908], ["C", 0.0011, 0.8347, 0.5917], ["C", 0.0017, 0.335, 0.5913], ["Si", 0.1669, 0.6668, 0.5492], ["Si", 0.3331, 0.9997, 0.549], ["Si", 0.1665, 0.1671, 0.5495], ["Si", 0.3334, 0.4999, 0.5495], ["Si", 0.5006, 0.8334, 0.5492], ["Si", 0.4999, 0.3336, 0.5496], ["Si", 0.6671, 0.667, 0.5493], ["Si", 0.8336, 0.9999, 0.5494], ["Si", 0.6672, 0.1665, 0.5493], ["Si", 0.833, 0.4999, 0.5492], ["Si", 0.0001, 0.8337, 0.5495], ["Si", 0.0002, 0.3335, 0.5494], ["C", 0.1667, 0.5, 0.5354], ["C", 0.3333, 0.8333, 0.5354], ["C", 0.1667, 1.0, 0.5354], ["C", 0.3333, 0.3333, 0.5354], ["C", 0.5, 0.6667, 0.5354], ["C", 0.5, 0.1667, 0.5354], ["C", 0.6667, 0.5, 0.5354], ["C", 0.8333, 0.8333, 0.5354], ["C", 0.6667, 1.0, 0.5354], ["C", 0.8333, 0.3333, 0.5354], ["C", 0.0, 0.6667, 0.5354], ["C", 0.0, 0.1667, 0.5354], ["Si", 0.1667, 0.5, 0.4936], ["Si", 0.3333, 0.8333, 0.4936], ["Si", 0.1667, 1.0, 0.4936], ["Si", 0.3333, 0.3333, 0.4936], ["Si", 0.5, 0.6667, 0.4936], ["Si", 0.5, 0.1667, 0.4936], ["Si", 0.6667, 0.5, 0.4936], ["Si", 0.8333, 0.8333, 0.4936], ["Si", 0.6667, 1.0, 0.4936], ["Si", 0.8333, 0.3333, 0.4936], ["Si", 0.0, 0.6667, 0.4936], ["Si", 0.0, 0.1667, 0.4936], ["C", 0.1667, 0.6667, 0.4797], ["C", 0.3333, 0.0, 0.4797], ["C", 0.1667, 0.1667, 0.4797], ["C", 0.3333, 0.5, 0.4797], ["C", 0.5, 0.8333, 0.4797], ["C", 0.5, 0.3333, 0.4797], ["C", 0.6667, 0.6667, 0.4797], ["C", 0.8333, 0.0, 0.4797], ["C", 0.6667, 0.1667, 0.4797], ["C", 0.8333, 0.5, 0.4797], ["C", 0.0, 0.8333, 0.4797], ["C", 0.0, 0.3333, 0.4797], ["Si", 0.1667, 0.6667, 0.438], ["Si", 0.3333, 0.0, 0.438], ["Si", 0.1667, 0.1667, 0.438], ["Si", 0.3333, 0.5, 0.438], ["Si", 0.5, 0.8333, 0.438], ["Si", 0.5, 0.3333, 0.438], ["Si", 0.6667, 0.6667, 0.438], ["Si", 0.8333, 0.0, 0.438], ["Si", 0.6667, 0.1667, 0.438], ["Si", 0.8333, 0.5, 0.438], ["Si", 0.0, 0.8333, 0.438], ["Si", 0.0, 0.3333, 0.438], ["C", 1.0, 0.5, 0.4243], ["C", 0.1667, 0.8333, 0.4243], ["C", 0.0, 0.0, 0.4243], ["C", 0.1667, 0.3333, 0.4243], ["C", 0.3333, 0.6667, 0.4243], ["C", 0.3333, 0.1667, 0.4243], ["C", 0.5, 0.5, 0.4243], ["C", 0.6667, 0.8333, 0.4243], ["C", 0.5, 1.0, 0.4243], ["C", 0.6667, 0.3333, 0.4243], ["C", 0.8333, 0.6667, 0.4243], ["C", 0.8333, 0.1667, 0.4243], ["Si", 1.0, 0.5, 0.3825], ["Si", 0.1667, 0.8333, 0.3825], ["Si", 0.0, 0.0, 0.3825], ["Si", 0.1667, 0.3333, 0.3825], ["Si", 0.3333, 0.6667, 0.3825], ["Si", 0.3333, 0.1667, 0.3825], ["Si", 0.5, 0.5, 0.3825], ["Si", 0.6667, 0.8333, 0.3825], ["Si", 0.5, 1.0, 0.3825], ["Si", 0.6667, 0.3333, 0.3825], ["Si", 0.8333, 0.6667, 0.3825], ["Si", 0.8333, 0.1667, 0.3825], ["C", 0.1667, 0.6667, 0.3686], ["C", 0.3333, 0.0, 0.3686], ["C", 0.1667, 0.1667, 0.3686], ["C", 0.3333, 0.5, 0.3686], ["C", 0.5, 0.8333, 0.3686], ["C", 0.5, 0.3333, 0.3686], ["C", 0.6667, 0.6667, 0.3686], ["C", 0.8333, 0.0, 0.3686], ["C", 0.6667, 0.1667, 0.3686], ["C", 0.8333, 0.5, 0.3686], ["C", 0.0, 0.8333, 0.3686], ["C", 0.0, 0.3333, 0.3686], ["H", 0.1667, 0.6667, 0.345], ["H", 0.3333, 0.0, 0.345], ["H", 0.1667, 0.1667, 0.345], ["H", 0.3333, 0.5, 0.345], ["H", 0.5, 0.8333, 0.345], ["H", 0.5, 0.3333, 0.345], ["H", 0.6667, 0.6667, 0.345], ["H", 0.8333, 0.0, 0.345], ["H", 0.6667, 0.1667, 0.345], ["H", 0.8333, 0.5, 0.345], ["H", 0.0, 0.8333, 0.345], ["H", 0.0, 0.3333, 0.345], ["Si", 0.9961, 0.496, 0.0], ["Si", 0.1667, 0.8343, 0.0002], ["Si", 0.9967, 0.9982, 0.0009], ["Si", 0.1656, 0.3325, 0.999], ["Si", 0.3315, 0.6652, 0.9994], ["Si", 0.3291, 0.166, 0.0005], ["Si", 0.4973, 0.4993, 0.0012], ["Si", 0.6642, 0.8318, 0.9998], ["Si", 0.4997, 0.0008, 0.9989], ["Si", 0.6624, 0.3312, 0.0002], ["Si", 0.8351, 0.666, 0.0004], ["Si", 0.8313, 0.1689, 0.9979], ["C", 0.1647, 0.6646, 0.0131], ["C", 0.3333, 0.0011, 0.0132], ["C", 0.1641, 0.1658, 0.0142], ["C", 0.3315, 0.4993, 0.0138], ["C", 0.4986, 0.8327, 0.013], ["C", 0.4965, 0.3327, 0.0139], ["C", 0.6668, 0.6659, 0.0133], ["C", 0.8287, 0.9997, 0.0129], ["C", 0.6654, 0.1661, 0.0136], ["C", 0.8313, 0.4986, 0.0139], ["C", 0.9989, 0.832, 0.0146], ["C", 0.9992, 0.3323, 0.0131], ["Si", 0.1662, 0.6658, 0.0552], ["Si", 0.3333, 0.0003, 0.0553], ["Si", 0.1662, 0.1666, 0.0556], ["Si", 0.3325, 0.4996, 0.0555], ["Si", 0.5001, 0.8335, 0.0551], ["Si", 0.4992, 0.333, 0.0557], ["Si", 0.667, 0.6667, 0.0555], ["Si", 0.8318, 0.0002, 0.0551], ["Si", 0.6667, 0.1663, 0.0552], ["Si", 0.8332, 0.4999, 0.0555], ["Si", 0.9999, 0.8329, 0.0558], ["Si", 0.9998, 0.333, 0.0551], ["C", 0.1667, 0.5, 0.0693], ["C", 0.3333, 0.8333, 0.0693], ["C", 0.1667, 1.0, 0.0693], ["C", 0.3333, 0.3333, 0.0693], ["C", 0.5, 0.6667, 0.0693], ["C", 0.5, 0.1667, 0.0693], ["C", 0.6667, 0.5, 0.0693], ["C", 0.8333, 0.8333, 0.0693], ["C", 0.6667, 1.0, 0.0693], ["C", 0.8333, 0.3333, 0.0693], ["C", 0.0, 0.6667, 0.0693], ["C", 0.0, 0.1667, 0.0693], ["Si", 0.1667, 0.5, 0.1111], ["Si", 0.3333, 0.8333, 0.1111], ["Si", 0.1667, 1.0, 0.1111], ["Si", 0.3333, 0.3333, 0.1111], ["Si", 0.5, 0.6667, 0.1111], ["Si", 0.5, 0.1667, 0.1111], ["Si", 0.6667, 0.5, 0.1111], ["Si", 0.8333, 0.8333, 0.1111], ["Si", 0.6667, 1.0, 0.1111], ["Si", 0.8333, 0.3333, 0.1111], ["Si", 0.0, 0.6667, 0.1111], ["Si", 0.0, 0.1667, 0.1111], ["C", 0.1667, 0.6667, 0.125], ["C", 0.3333, 0.0, 0.125], ["C", 0.1667, 0.1667, 0.125], ["C", 0.3333, 0.5, 0.125], ["C", 0.5, 0.8333, 0.125], ["C", 0.5, 0.3333, 0.125], ["C", 0.6667, 0.6667, 0.125], ["C", 0.8333, 0.0, 0.125], ["C", 0.6667, 0.1667, 0.125], ["C", 0.8333, 0.5, 0.125], ["C", 0.0, 0.8333, 0.125], ["C", 0.0, 0.3333, 0.125], ["Si", 0.1667, 0.6667, 0.1667], ["Si", 0.3333, 0.0, 0.1667], ["Si", 0.1667, 0.1667, 0.1667], ["Si", 0.3333, 0.5, 0.1667], ["Si", 0.5, 0.8333, 0.1667], ["Si", 0.5, 0.3333, 0.1667], ["Si", 0.6667, 0.6667, 0.1667], ["Si", 0.8333, 0.0, 0.1667], ["Si", 0.6667, 0.1667, 0.1667], ["Si", 0.8333, 0.5, 0.1667], ["Si", 0.0, 0.8333, 0.1667], ["Si", 0.0, 0.3333, 0.1667], ["C", 1.0, 0.5, 0.1805], ["C", 0.1667, 0.8333, 0.1805], ["C", 0.0, 0.0, 0.1805], ["C", 0.1667, 0.3333, 0.1805], ["C", 0.3333, 0.6667, 0.1805], ["C", 0.3333, 0.1667, 0.1805], ["C", 0.5, 0.5, 0.1805], ["C", 0.6667, 0.8333, 0.1805], ["C", 0.5, 1.0, 0.1805], ["C", 0.6667, 0.3333, 0.1805], ["C", 0.8333, 0.6667, 0.1805], ["C", 0.8333, 0.1667, 0.1805], ["Si", 1.0, 0.5, 0.2222], ["Si", 0.1667, 0.8333, 0.2222], ["Si", 0.0, 0.0, 0.2222], ["Si", 0.1667, 0.3333, 0.2222], ["Si", 0.3333, 0.6667, 0.2222], ["Si", 0.3333, 0.1667, 0.2222], ["Si", 0.5, 0.5, 0.2222], ["Si", 0.6667, 0.8333, 0.2222], ["Si", 0.5, 1.0, 0.2222], ["Si", 0.6667, 0.3333, 0.2222], ["Si", 0.8333, 0.6667, 0.2222], ["Si", 0.8333, 0.1667, 0.2222], ["C", 0.1667, 0.6667, 0.2362], ["C", 0.3333, 0.0, 0.2362], ["C", 0.1667, 0.1667, 0.2362], ["C", 0.3333, 0.5, 0.2362], ["C", 0.5, 0.8333, 0.2362], ["C", 0.5, 0.3333, 0.2362], ["C", 0.6667, 0.6667, 0.2362], ["C", 0.8333, 0.0, 0.2362], ["C", 0.6667, 0.1667, 0.2362], ["C", 0.8333, 0.5, 0.2362], ["C", 0.0, 0.8333, 0.2362], ["C", 0.0, 0.3333, 0.2362], ["H", 0.1667, 0.6667, 0.2598], ["H", 0.3333, 0.0, 0.2598], ["H", 0.1667, 0.1667, 0.2598], ["H", 0.3333, 0.5, 0.2598], ["H", 0.5, 0.8333, 0.2598], ["H", 0.5, 0.3333, 0.2598], ["H", 0.6667, 0.6667, 0.2598], ["H", 0.8333, 0.0, 0.2598], ["H", 0.6667, 0.1667, 0.2598], ["H", 0.8333, 0.5, 0.2598], ["H", 0.0, 0.8333, 0.2598], ["H", 0.0, 0.3333, 0.2598], ["O", 0.1372, 0.1233, 0.9074], ["Ga", 0.2603, 0.8105, 0.8919], ["O", 0.5141, 0.1685, 0.6883], ["Ga", 0.0862, 0.1828, 0.7982], ["Ga", 0.4839, 0.6554, 0.9449], ["Ga", 0.2233, 0.9974, 0.7842], ["Ga", 0.6867, 0.0538, 0.7657], ["O", 0.6664, 0.7927, 0.7975], ["O", 0.7895, 0.6416, 0.8123], ["O", 0.2067, 0.0291, 0.6885], ["Ga", 0.6752, 0.5176, 0.7837], ["O", 0.261, 0.5268, 0.8059], ["O", 0.8334, 0.8715, 0.8505], ["O", 0.2182, 0.639, 0.7496], ["O", 0.9922, 0.4691, 0.8065], ["Ga", 0.8305, 0.274, 0.7265], ["Ga", 0.0048, 0.3459, 0.6629], ["Ga", 0.1421, 0.1568, 0.9468], ["N", 0.7248, 0.1091, 0.8044], ["O", 0.3266, 0.182, 0.9633], ["Ga", 0.3394, 0.3396, 0.7643], ["N", 0.9936, 0.9972, 0.9638], ["O", 0.0912, 0.6783, 0.9104], ["Ga", 0.2967, 0.1474, 0.8842], ["O", 0.644, 0.1771, 0.7407], ["O", 0.151, 0.4901, 0.6896], ["O", 0.4753, 0.3231, 0.907], ["O", 0.8315, 0.1847, 0.9618], ["O", 0.6437, 0.3428, 0.8001], ["O", 0.9894, 0.6633, 0.6999], ["Ga", 0.3645, 0.8147, 0.7608], ["O", 0.6728, 0.8371, 0.642], ["O", 0.336, 0.3396, 0.6872], ["Ga", 0.0937, 0.2954, 0.8666], ["Ga", 0.0324, 0.1466, 0.7339], ["O", 0.8133, 0.4316, 0.9082], ["O", 0.1658, 0.8298, 0.9644], ["O", 0.927, 0.0001, 0.7947], ["O", 0.1077, 0.0308, 0.7492], ["O", 0.5418, 0.9013, 0.7436], ["Ga", 0.1603, 0.5732, 0.8327], ["Ga", 0.8226, 0.6768, 0.7146], ["Ga", 0.4653, 0.2196, 0.8179], ["O", 0.4217, 0.7993, 0.7984], ["Ga", 0.0205, 0.6708, 0.9477], ["N", 0.6516, 0.3299, 0.9628], ["O", 0.665, 0.3211, 0.6405], ["O", 0.6616, 0.8091, 0.9619], ["Ga", 0.6376, 0.3343, 0.8824], ["Ga", 0.4414, 0.9132, 0.8308], ["Ga", 0.4614, 0.4813, 0.8776], ["O", 0.4913, 0.4998, 0.7824], ["O", 0.8039, 0.8083, 0.6904], ["O", 0.3455, 0.6759, 0.641], ["O", 0.1655, 0.8293, 0.6417], ["Ga", 0.7567, 0.9595, 0.8217], ["N", 0.1701, 0.3397, 0.6442], ["N", 0.8432, 0.1671, 0.6435], ["O", 0.4318, 0.8252, 0.9072], ["Ga", 0.4849, 0.0088, 0.925], ["Ga", 0.3233, 0.4993, 0.6682], ["O", 0.6414, 0.5052, 0.8667], ["O", 0.6576, 0.5204, 0.6973], ["Ga", 0.6464, 0.6589, 0.6681], ["O", 0.3033, 0.95, 0.7522], ["O", 0.2815, 0.3276, 0.8694], ["O", 0.8516, 0.6778, 0.9627], ["Ga", 0.8062, 0.305, 0.8146], ["O", 0.7695, 0.2998, 0.8559], ["Ga", 0.533, 0.7775, 0.8787], ["Ga", 0.9667, 0.9834, 0.8831], ["Ga", 0.7901, 0.3107, 0.9422], ["Ga", 0.334, 0.0002, 0.664], ["O", 0.0675, 0.8451, 0.8015], ["O", 0.1319, 0.9958, 0.8608], ["O", 0.4663, 0.2122, 0.858], ["O", 0.4967, 0.5001, 0.9636], ["O", 0.3817, 0.0253, 0.8104], ["O", 0.5113, 0.6305, 0.9059], ["Ga", 0.8431, 0.0027, 0.6678], ["Ga", 0.8689, 0.808, 0.7886], ["O", 0.485, 0.6642, 0.6857], ["Ga", 0.4992, 0.3372, 0.947], ["O", 0.3717, 0.8806, 0.6912], ["O", 0.4762, 0.6315, 0.8494], ["O", 0.3167, 0.1449, 0.6403], ["O", 0.5003, 0.9961, 0.9634], ["Ga", 0.0918, 0.5749, 0.7168], ["O", 0.9195, 0.1416, 0.8831], ["O", 0.9784, 0.4929, 0.963], ["O", 0.5106, 0.5185, 0.6414], ["O", 0.951, 0.6665, 0.8591], ["O", 0.6526, 0.1577, 0.9078], ["O", 0.8362, 0.6656, 0.6415], ["O", 0.6587, 0.003, 0.6848], ["O", 0.3384, 0.6609, 0.9633], ["Ga", 0.7395, 0.1256, 0.8742], ["O", 0.0915, 0.4729, 0.8689], ["O", 0.0321, 0.242, 0.8294], ["O", 0.9648, 0.4392, 0.7446], ["N", 0.6105, 0.9465, 0.8546], ["O", 0.0021, 0.014, 0.6423], ["O", 0.8455, 0.8284, 0.9062], ["O", 0.1711, 0.3267, 0.963], ["Ga", 0.1069, 0.8328, 0.8411], ["O", 0.4909, 0.9956, 0.6403], ["Ga", 0.5372, 0.0232, 0.713], ["Ga", 0.9972, 0.6698, 0.6586], ["Ga", 0.4723, 0.6498, 0.8065], ["Ga", 0.4992, 0.3347, 0.6984], ["O", 0.4074, 0.2574, 0.7371], ["Ga", 0.9671, 0.5346, 0.884], ["Ga", 0.4876, 0.8249, 0.667], ["O", 0.8444, 0.3218, 0.6883], ["O", 0.2898, 0.197, 0.7971], ["Ga", 0.8456, 0.8434, 0.9453], ["O", 0.8037, 0.6667, 0.7558], ["O", 0.8522, 0.1198, 0.7413], ["O", 0.0144, 0.1419, 0.6928], ["Ga", 0.6896, 0.1886, 0.6622], ["Ga", 0.177, 0.176, 0.6657], ["N", 0.2494, 0.775, 0.8496], ["Ga", 0.1123, 0.4645, 0.7738], ["Ga", 0.2636, 0.0625, 0.7259], ["O", 0.0007, 0.5097, 0.6409], ["N", 0.1454, 0.3041, 0.7627], ["Ga", 0.7836, 0.678, 0.8521], ["O", 0.3308, 0.0026, 0.9037]]}, "definitions": "The barrier for holes is the channel's valence edge less the insulator's, and that for electrons is the insulator's conduction edge less the channel's. By our own rule, the glass's valence edge passes over one filled level for every 20 anions, which in oxides usually puts it 0.2 to 0.7 eV under the highest, and with nitrogen can put it further. Its conduction edge passes over up to as many empty levels that are spread over fewer than ten atoms.", "run_times": ["r²SCAN and HSE06 on the channel's crystal (8 atoms): 8 s on 16 vCPUs (Intel Xeon).", "melt, quench and vibrations of the glass with PET-MAD, 6 runs (124 atoms): 2,705 to 3,780 s each on 4 vCPUs (AMD EPYC).", "r²SCAN relaxation of the glass in the DFT code, 6 runs (124 atoms): 162 to 2,187 s each on 16 vCPUs (AMD EPYC, Intel Xeon).", "levels of the glass in the DFT code, once with HSE06 and twice with dielectric-dependent PBE0, 6 runs (124 atoms): 413 to 1,172 s each on 16 vCPUs (AMD EPYC, Intel Xeon).", "melt and quench of the insulator on the channel with PET-MAD, 10 runs (296 atoms): 1,343 to 1,649 s each on 16 vCPUs (AMD EPYC).", "r²SCAN relaxation of the stack in the DFT code, 10 runs (392 atoms): 170 to 544 s each on 16 vCPUs (Intel Xeon)."]}